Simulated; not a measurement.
{"formula": "V3As", "space_group": "Pm-3n", "property": "core-level shift in X-ray photoemission", "of": {"line": "As 3d", "reference": "arsenic, in space group 166"}, "method": {"name": "r²SCAN without spin–orbit coupling, with a core electron lifted to the Fermi level on one atom in a supercell of 32 atoms, and the valence electrons relaxed (ΔSCF). Our own script subtracts the reference crystal's result", "program": "VASP 6.6.1", "known_error": "In our tests on 43 lines of metals it missed the measured shifts by 0.3 eV on average, and Pd's and Pt's in intermetallics were about 0.6 too high."}, "notes": ["A positive shift is a higher binding energy than the reference's. The initial-state part is from the level's depth in the ground state, and the screening part is positive where the hole is screened less well than in the reference. Satellites, vibrations and surfaces are left out.", "The level's depth is from the crystal's own cell, and the screening part from two runs of the supercell with the same settings, with the hole and without. There the hole's atom is a species of its own, and the others may have softer PAW files.", "The reference was calculated at its measured structure."], "caution": "Some of these results are doubtful; see the notes after them.", "structure": {"cell": {"a": 4.704}, "sites": [["V", "6c", 0.25, 0, 0.5], ["As", "2a", 0, 0, 0]], "relaxed_in": "r²SCAN", "starting_structure": "a calculated one from the Materials Project"}, "values": {"binding_energy_from_the_fermi_level_eV": 41.17, "binding_energy_shift_eV": -0.53, "initial_state_part_eV": -0.56, "screening_part_eV": 0.03, "counted_from": "the Fermi level", "reference_counted_from": "the Fermi level"}, "ground_state": {"method": "r²SCAN", "program": "our DFT code", "energy_above_hull_meV_per_atom": 0, "magnetic_order": "none"}, "notes_on_the_results": {"notes": ["In the supercell of the reference, arsenic, the hole raises the Fermi level by 0.2 eV, so these energies may all be too low by up to that much."]}, "run_times": {"this_property": ["VASP, r²SCAN ground state with its core levels, 2 runs: 33 s (2 atoms, 5,488 k-points) and 47 s (8 atoms, 864 k-points) on 16 vCPUs.", "VASP, r²SCAN ΔSCF core-level binding energy from a ground state and a core-hole run, 2 runs (32 atoms): 2.6 min (28 k-points) and 5.3 min (4×4×4 k-mesh) on 16 vCPUs.", "Together these used 2.5 vCPU-hours.", "Its runs, timed or not, include those on its reference."]}}